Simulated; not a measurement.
{"material": "A free film of polar orthorhombic (Pca2₁) HfO2 with (111) faces, 5 layers of cations thick, at its crystal's own lattice, with 4 × (O replaced by NH) on each face of the cell", "series": ["A free film of polar orthorhombic (Pca2₁) HfO2 with (111) faces, 5 layers of cations thick, at its crystal's own lattice, with both faces ended alike. What changes is the ending.", "A free film of HfO2 with faces that come from the fluorite cube's {111}, 5 layers of cations thick, at its crystal's own lattice, with 4 × (O replaced by NH) on each face of the cell. What changes is the phase and its face.", "A free film of polar orthorhombic (Pca2₁) HfO2 with (111) faces, 5 layers of cations thick, at its crystal's own lattice, with n × (O replaced by NH) on each face of the cell. What changes is the number n.", "A free film of a compound in the phase polar orthorhombic (Pca2₁) with (111) faces, 5 layers of cations thick, at its crystal's own lattice, with 4 × (O replaced by NH) on each face of the cell. What changes is the compound."], "method": "Plane-wave PAW DFT in VASP 6.6.1, with static nuclei and a 600 eV cutoff, on a neutral periodic film of Hf20O32N8H8 with 14 Å of vacuum and a dipole correction. It was cut from the crystal's r²SCAN+rVV10 structure (indexed on a cell of 5.225, 5.015 and 5.038 Å at 90.0°, 90.0° and 90.0°), with a face of 7.108 × 7.242 Å at 60.8°. Energies are on a 1×2 k-mesh that is shifted off Γ. Levels are on a 2×2 one with Γ, which can miss a band's edge, and so are HSE06's energies, as differences from r²SCAN+rVV10's. One-shot HSE06 is HSE06's energy and levels on r²SCAN+rVV10's orbitals, without self-consistency. There is no vibrational energy, substrate or electrode. The learned potential PET-MAD, with an electrostatic term of ours, relaxed 3212 arrangements of a face on 4 cuts of the crystal, with the inside held, and then 96 whole films. It also relaxed 3 starts made from the forms that like films take at another thickness or strain, in a smaller cell or in a like compound. This film comes from such a start. With steps from PET-MAD, r²SCAN+rVV10 relaxed 7 structures, and this is the lowest that keeps the phase. The others ended +0.02, +0.45, +0.47, +0.56, +0.61 and +0.63 eV from it. No larger cell was searched, and no other phase unless this film or a like one fell into it. Every atom was free, with no symmetry. The other functionals' values are single points on that structure and on its crystal's. By our own marks, a film keeps its phase if at most a twentieth of its middle layers' bonds break, as few are new, and as vectors they lie within 0.35 Å of the crystal's on average. A bond that moves by over 1.2 Å counts as broken.", "known_errors": ["We have no measured energy for this sort of ending.", "The crystals' ionisation energies in HSE06, one-shot or self-consistent, against 9 from photoemission on oxides and GaN: 7% off on average (our mark is 10%), and 3 are too large in size; the changes between them are 71% off (mark 50%), and 24 of 27 go the right way. This missed our marks.", "A search with twice the effort, from another seed, found a lower form, by over 0.02 J/m², in 3 of 34 films with an ending or moved ions that keep their phase. The largest gain was 0.09 J/m², or 8% of their mean surface energy.", "The records give the forms so found, but a film with no such start may have missed as much.", "With hydrogen on the faces, the levels depend on which of several nearly tied arrangements is lowest. In 33 of our first 94 watered films with several forms, those within 0.1 eV of each other differed by over 0.5 eV in the vacuum's step, and by up to 1.9 eV, or 30% of an ionisation energy.", "In PBEsol, Quantum ESPRESSO's energies for each area differ from VASP's by 1.1% on average, in 82 of our bare films.", "On average over the 348 of our bare HfO2 films that had both, one-shot HSE06 differs from self-consistent HSE06 by 0.3% in the energy for each area, +0.05 eV (+0.6%) in the ionisation energy and +0.13 eV (+2.5%) in the gap.", "Another code, our DFT code, with its own PAW files, puts the polar, antipolar and tetragonal crystals' r²SCAN+rVV10 energies over the monoclinic's within 2.1 meV per cation of VASP's, and within 3.5%."], "doubts": ["Some of these results are doubtful; see the notes after them."], "thickness_at_the_crystal's_density_nm": 1.47, "r²SCAN+rVV10_phase": "Of the 53 bonds that its middle has as cut, it has broken 0, and it has made 0 new. As vectors they lie 0.12 Å from the crystal's. The coordination there is 6.6. So it keeps its phase.", "energies": {"about": "The film's energy over that of its crystal and the gases, for the area of its two faces, so it's their mean. The cell takes up 8 NH3 and gives off 8 H2O, as free molecules at 0 K.", "excess_energy_J_per_m2": {"r²SCAN+rVV10": 3.272, "r²SCAN": 3.062, "PBEsol": 2.797, "LDA": 3.041, "one-shot HSE06": 2.795, "spread_as_percent_of_the_main_value": 15}, "the_compound's_usual_phase": "monoclinic (P2₁/c)", "the_film's_energy_over_that_phase's_crystal_and_the_gases_meV_per_cation": {"r²SCAN+rVV10": 962.1, "r²SCAN": 920.3, "PBEsol": 844.3, "LDA": 901.0, "one-shot HSE06": 855.5}, "its_own_crystal's_part_of_that_meV_per_cation": {"r²SCAN+rVV10": 44.8, "r²SCAN": 61.7, "PBEsol": 60.0, "LDA": 48.6, "one-shot HSE06": 71.9}, "coverage": "8.91 × (O replaced by NH) per nm²", "energy_of_the_change_from_the_bare_film_eV": {"for": "each (O replaced by NH)", "r²SCAN+rVV10": 1.058, "r²SCAN": 1.094, "PBEsol": 0.964, "LDA": 0.962, "one-shot HSE06": 1.008, "methods_agree_on_the_sign": "yes"}}, "r²SCAN+rVV10_stress": {"about": "The film's stress beyond its crystal's, as the mean of its two faces. It's positive where a face would shrink, and x is along the cell's first axis.", "excess_stress_N_per_m": {"xx": 1.45, "yy": 2.2, "xy": -0.26}}, "r²SCAN+rVV10_polarisation": {"the_crystal's_bound_charge_by_formal_charges": "0.91 e on each face of the cell (33 μC/cm²), positive on the bottom", "cations'_mean_shift_against_the_anions_along_x_y_and_the_normal_A": {"in_the_crystal": [0.204, -0.114, -0.168], "in_the_film's_middle": [0.203, -0.089, -0.059]}, "about_that_shift": "The film's is the crystal's, plus the mean change in each middle cation's offset from the centre of the 8 anions that are its nearest in the unstrained crystal. ", "that_shift_in_the_middle_along_the_crystal's_as_percent_of_it": 74}, "levels_eV": {"the_top's_vacuum_over_the_bottom's": {"r²SCAN+rVV10": 1.42, "r²SCAN": 1.43, "PBEsol": 1.31, "LDA": 1.34}, "about_the_edges": "Against the vacuum beside each face. The film's own edges are its last filled and first empty levels, wherever in the film they lie. The crystal's edges are those of the bulk, placed by the mean potential at the middle layers' cations, so they leave out surface states and confinement.", "the_film's_own_edges": {"r²SCAN+rVV10": {"top": {"ionisation_energy": 5.25, "electron_affinity": 2.45}, "bottom": {"ionisation_energy": 3.82, "electron_affinity": 1.03}, "gap": 2.79}, "one-shot HSE06": {"top": {"ionisation_energy": 5.81, "electron_affinity": 2.29}, "bottom": {"ionisation_energy": 4.39, "electron_affinity": 0.86}, "gap": 3.53}}, "the_crystal's_edges": {"r²SCAN+rVV10": {"top": {"ionisation_energy": 6.21, "electron_affinity": 1.23}, "bottom": {"ionisation_energy": 4.78, "electron_affinity": -0.19}, "gap": 4.98}, "one-shot HSE06": {"top": {"ionisation_energy": 6.96, "electron_affinity": 0.73}, "bottom": {"ionisation_energy": 5.53, "electron_affinity": -0.7}, "gap": 6.23}}, "change_in_the_crystal's_ionisation_energy_from_the_bare_film_as_the_faces'_mean": {"r²SCAN+rVV10": -1.9, "one-shot HSE06": -1.9, "methods_agree_on_the_sign": "yes"}}, "r²SCAN+rVV10_structure": {"about": "Coordinations are Hoppe's effective ones, with their weighted bond lengths. An anion's charge is Bader's, with its hydrogens'. A face's anions are those down to 1.2 Å under its outer layer of cations.", "space_group_within_0.05_A": "P1", "its_cut_leaves_two_like_faces": false, "the_crystal": {"coordination": 6.8, "bond_A": 2.131, "bader_charge_e": 2.67, "anions": ["4 O on 3 cations at 2.10 Å, -1.32 e", "4 O on 4 cations at 2.17 Å, -1.34 e"]}, "layers_of_cations_from_the_top": {"coordination": [6.0, 6.7, 6.6, 6.7, 5.7], "bond_A": [2.137, 2.139, 2.121, 2.124, 2.148], "bader_charge_e": [2.55, 2.62, 2.66, 2.66, 2.54]}, "spacings_between_them_A": [2.848, 2.951, 2.962, 2.928], "their_changes_from_the_crystal's_percent": [-3.1, 0.4, 0.8, -0.4], "each_face's_anions_and_any_foreign_ones_inside": {"top": ["1 N on 4 cations at 2.12 Å, -1.68 e", "2 NH2 on 2 cations at 2.29 Å, -0.64 e", "4 O on 3 cations at 2.15 Å, -1.34 e", "1 O on 4 cations at 2.15 Å, -1.33 e"], "bottom": ["1 N on 3 cations at 2.12 Å, -1.73 e", "2 NH on 3 cations at 2.28 Å, -1.26 e", "1 NH2 on 2 cations at 2.31 Å, -0.67 e", "2 O on 3 cations at 2.12 Å, -1.34 e", "2 O on 4 cations at 2.17 Å, -1.34 e"], "inside": ["1 N on 4 cations at 2.10 Å, -1.66 e"]}, "cell_A": [[7.108, 0.0, 0.0], [3.538, 6.319, 0.0], [0.0, 0.0, 30.0]], "fractional_positions": {"H": "0.2051 0.1819 0.7665; 0.2809 0.3585 0.7615; 0.6640 0.1032 0.7606; 0.7792 0.8465 0.7587; 0.3116 0.9224 0.2429; 0.3012 0.4044 0.2384; 0.7695 0.8914 0.2344; 0.0545 0.0481 0.2335", "N": "0.2366 0.2668 0.7436; 0.7298 0.9776 0.7394; 0.6646 0.6926 0.6797; 0.9946 0.5307 0.6232; 0.7801 0.3977 0.2881; 0.2896 0.4119 0.2724; 0.7802 0.8961 0.2682; 0.1652 0.9876 0.2585", "O": "0.3022 0.8636 0.7234; 0.7914 0.3208 0.7176; 0.1337 0.6455 0.7051; 0.5134 0.2589 0.6667; 0.1308 0.1625 0.6657; 0.9259 0.9449 0.6390; 0.3973 0.6371 0.6286; 0.4648 0.9963 0.6187; 0.8008 0.3300 0.5992; 0.3392 0.3543 0.5760; 0.7896 0.8665 0.5677; 0.1734 0.9471 0.5649; 0.5898 0.6337 0.5389; 0.0640 0.3231 0.5274; 0.6517 0.2215 0.5231; 0.1304 0.6722 0.5212; 0.4663 0.0168 0.5008; 0.9948 0.0356 0.4783; 0.4478 0.5477 0.4687; 0.8380 0.6348 0.4665; 0.2542 0.3174 0.4389; 0.7188 0.0132 0.4289; 0.3129 0.9069 0.4251; 0.7919 0.3603 0.4237; 0.1259 0.7040 0.4020; 0.6560 0.7197 0.3803; 0.1058 0.2272 0.3706; 0.4945 0.3239 0.3657; 0.9066 0.0101 0.3403; 0.9819 0.5802 0.3323; 0.3795 0.7049 0.3296; 0.4499 0.0415 0.3249", "Hf": "0.9909 0.9921 0.7008; 0.4754 0.5484 0.6935; 0.4584 0.0139 0.6918; 0.9820 0.4716 0.6917; 0.6700 0.6710 0.6057; 0.6479 0.1611 0.6024; 0.1415 0.2184 0.5966; 0.1276 0.6958 0.5932; 0.3282 0.3523 0.5047; 0.3123 0.8454 0.5040; 0.8039 0.8994 0.4994; 0.7890 0.3906 0.4964; 0.9849 0.0385 0.4072; 0.9767 0.5257 0.4055; 0.4625 0.5839 0.4010; 0.4516 0.0712 0.3958; 0.6618 0.7120 0.3109; 0.6249 0.2210 0.3037; 0.1126 0.2662 0.3035; 0.1061 0.7524 0.3010"}}, "notes_on_the_results": {"doubts": ["By formal charges, the crystal's polarisation and any moved ions leave over 11 μC/cm² on each face. So its energy and stress include those of the field and the changed polarisation throughout it, and aren't its faces' own."]}, "run_times": ["a crystal's r²SCAN+rVV10 relaxation in VASP, with steps from PET-MAD (12 atoms): 430 s on 8 vCPUs (AMD EPYC).", "a search of the faces with the learned potential PET-MAD, 8 runs (60 to 68 atoms): 342 to 857 s each on 16 vCPUs (AMD EPYC, Intel Xeon).", "a film's r²SCAN+rVV10 relaxation in VASP, with steps from PET-MAD, 10 runs (60 to 68 atoms): 754 to 1,880 s each on 16 vCPUs (AMD EPYC, Intel Xeon).", "relaxations with the learned potential PET-MAD, 4 runs (60 to 68 atoms): 34 to 81 s each on 8 vCPUs (AMD EPYC, Intel Xeon).", "a film's single points in VASP, in r²SCAN+rVV10, r²SCAN, PBEsol and the LDA, with Bader's charges by critic2, 2 runs (60 to 68 atoms): 958 to 1,381 s each on 16 vCPUs (AMD EPYC, Intel Xeon).", "a film's one-shot HSE06 single point in VASP, after one in r²SCAN+rVV10, 2 runs (60 to 68 atoms): 1,053 to 1,275 s each on 16 vCPUs (AMD EPYC).", "a crystal's single points in VASP, in r²SCAN+rVV10, r²SCAN, PBEsol and the LDA, with Bader's charges by critic2, 2 runs (12 atoms): 207 to 257 s each on 8 vCPUs (AMD EPYC).", "a crystal's one-shot HSE06 single point in VASP, after one in r²SCAN+rVV10, 3 runs (12 atoms): 124 to 188 s each on 8 vCPUs (AMD EPYC).", "a crystal's r²SCAN+rVV10 relaxation in VASP, with steps from PET-MAD (12 atoms): 473 s on 16 vCPUs (AMD EPYC).", "a crystal's single points in VASP, in r²SCAN+rVV10, r²SCAN, PBEsol and the LDA, with Bader's charges by critic2 (12 atoms): 176 s on 16 vCPUs (AMD EPYC).", "a molecule's r²SCAN+rVV10 relaxation in VASP, and its single points in the other functionals, 2 runs (3 to 4 atoms): 344 to 457 s each on 16 vCPUs (AMD EPYC, Intel Xeon)."]}